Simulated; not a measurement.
{"film": "Rh", "face": "Rh(211)", "precursor": "Rh(C2H4)2(acac)", "co_reactants": ["SiH4"], "abbreviations": {"Hacac": "acetylacetone (enol), C5H8O2", "acac": "acetylacetonate, C5H7O2"}, "about": "A calculated cycle of thermal atomic layer deposition (ALD), in growth on one face of the film itself, so it says nothing of nucleation on another material. Its values are calculated, and use a measurement only where they say so. The precursor and the process may never have been tried, and volatility wasn't calculated. * marks an adsorbed species, (g) a gas and (s) a solid. Formulas show which atoms are joined, and no multiple bonds.", "caveat": "In rev-vdW-DF2's tests of this slab with Cl, CO and an adatom, a finer k-mesh than the energies' moved an energy of adsorption by up to 0.02 eV (1.3%), a wider cell (where the site was the same) by 0.006 eV (0.4%), and more held layers by 0.03 eV (1.7%), where the percentages are of those energies' mean size. The clean slab has no moment in rev-vdW-DF2, but r²SCAN+rVV10 has a magnetic state that is 2 meV an atom lower, which isn't used.", "series": ["Thermal ALD on Rh(211) with SiH4, in which the metal's precursor changes", "Thermal ALD on Rh(211) from Rh(C2H4)2(acac), in which the co-reactant changes", "Thermal ALD from Rh(C2H4)2(acac) and SiH4, in which the film or its face changes"], "conditions": "Rh(C2H4)2(acac) at 10 Pa for 2 s, then SiH4 at 100 Pa for 10 s, each followed by 5 s in vacuum.", "method": {"slab": "The slab was cut from the crystal at rev-vdW-DF2's lattice (a = 3.811 Å), and is 8.4 Å thick, with its lowest 50% of atoms held. It has (111) terraces three atoms wide, between (100) steps.", "dft": "Plane-wave PAW DFT in our DFT code. Each adsorbed fragment and each step was calculated alone on a slab about 11 to 14 Å wide. Learned potentials proposed poses and paths, and rev-vdW-DF2 gave the structures and the adsorbates' harmonic vibrations. r²SCAN+rVV10, optB88-vdW and RPBE are single points on those. optB88-vdW is close kin to rev-vdW-DF2, so their agreement shows little. RPBE has no dispersion, and can leave a molecule unbound on those structures, which acts as a false barrier to its landing, so its kinetics means little for bulky precursors.", "network": "The steps were listed by rule: the loss of each ligand, the scissions of small fragments, chosen transfers of H and of ligands, and the ways to volatile products. A step outside that list may be faster. A metal complex or silane that any of our cycles doses is taken only in the pose in which it lands, even where a step makes it on the face. Some have a form that is lower by 0.2 to about 2 eV, so such a step can be far too slow. A larger ligand breaks down only by the one or two routes that a rough search with the learned potential PET-MAD found easiest, and takes H in one order. That choice matters: for one Ru precursor, adding other cycles' carbon fragments cut the growth 7 to 600 times, and the precursor's own deposition thousands of times.", "rates": "Harmonic transition-state theory, on the adsorbates' own modes less a saddle's lowest, with those under 50 cm⁻¹ raised to that, and ideal gases with their full entropy. There's no tunnelling, and equivalent paths count once. Diffusion and a molecule's landing in its adsorbed state are assumed to have no barrier. An atom joins or leaves a solid, with no barrier, as a bare adatom. On a flat face a lone one usually lies well above the solid, so the last ligand may leave more easily at a real step or island. A metal atom can also do so with one of the face's O, as at a kink, and in a further run with one halogen. Either can give etching, which may or may not be real. Where DFT's layers of a compound film's own elements, or of Al or Zn, gather into islands, atoms also pass straight between those and the solids, which can speed etching as well as growth, though a step's values are a lone adatom's. Other atoms first have to leave theirs.", "simulation": "Our own mean-field rate equations, with 15 sites a nm² and nothing fitted to measurements, ran from the clean face for up to 100 cycles. Residues can go on building up for thousands, so even a growth that isn't marked as still changing may later fall, or stop. By-products never return, one with a metal, Si or B but no C or H leaves no faster than its vapour pressure in that functional allows (where it isn't also a reactant, and the calculated solids and 100 Pa of O2 can make it up; RPBE's is often many powers of ten above the others', and can give false etching), and the face keeps its structure. In a cycle, residues stay on top and block the face, and a solid that their chemical potentials favour is only noted. The precursor was also run by itself, on the steps that all its cycles on this face share, and once more with its metal's carbides, nitrides, oxides and phosphides free to grow and one atomic layer of the film within reach. Any carbon of its own can also become graphite, with no barrier, in a third such run, and in no other. In those three its own O, and its N except on a nitride, are crowded as its other fragments are. No other solid has a surface of its own, so the model can miss the growth of an oxide that ends a real window. The cycles ended sooner only where they repeated exactly, or were very slow to integrate. Any others are marked as still changing if their deposit varied by over 5% plus 0.005 atoms a nm² in the last 30, unless they swing. A swing's mean can depend on the time steps. Si or B that nothing takes up stays adsorbed, so its dose limits itself by assumption. Bare foreign adatoms that are under 1e-20 a site name no solid, unless the face also holds islands of them, or bare carbon chains.", "crowding": "A fragment's binding weakens as in DFT's layers of it, or of one with the same two or more atoms other than H, and steeply beyond the densest, which a small cell can make too sharp for a large ligand. Any other, and NH3, is raised by the layer's spreading pressure times its van der Waals footprint, and if it's volatile by at most its binding. Any attraction in DFT's layers is left out, unless single atoms gather into islands. A gas with a calculated vapour pressure counts as volatile above 1e-4 Pa, a sharp switch that can itself start or stop the growth. Only this cycle's own layers lend their curves, so another cycle on this face may crowd the same fragment differently. A molecule that may lie on top of the layer takes almost no room, so one that evaporates slowly can pile up past a layer. A metal complex's saddle is raised as its reactants are, and any other by the mean of its two sides. There are no hydrogen bonds between unlike species, so NH3 and H2O are hindered too much. In 5678 of our rev-vdW-DF2 calculations of a fragment or a saddle in a layer of another, made after this rule was chosen, the mean rise was 0.52 eV, and 0.80 eV by this rule, whose mean error was 0.50 eV (77% of the rises' mean size). 40% of those layers were of O, CO, Cl or F, and 75% on pure metals. A full layer can jam, since a step's products need their whole size in it, which can give a false lack of growth. Growth can be very sensitive to those sizes: making one residue 7% smaller cut one cycle's a hundredfold, and giving fragments that differ only in H their own sizes, in place of one, moved some onsets by over 200 K, in several functionals alike. The model also assumes that H crowds only H, that bare metal atoms crowd only each other, that a co-reactant's own O, N, halogen, Si, B, Al or Zn species crowd only each other (but for O beside a halide or oxide precursor), and that all the rest crowd each other. In DFT's layers those groups do crowd each other. The assumption stands in for a real layer's defects and for reactions on top of it, so the groups' amounts can add up to more than a real face holds. One further run has a single group. Where a layer was calculated in two cells, and its lone fragment binds more strongly in the wider one than in the narrower, that gain is left out, as is any smaller repulsion."}, "checks_against_measurements": ["This model missed our pass mark against published processes (70% of each outcome right, and temperatures within 50 K, better than guessing their median and 75% in order). So did an earlier version, whose cases guided its changes. It ran at its own doses, on flat faces, and is fitted to no case, but wasn't built blind to any. Growth counted, self-limited or not, at any temperature that the paper tried, unless one foreign solid stayed favoured. The figures are rev-vdW-DF2's. Its new cases are too few for a pass. Of 6 processes that grew the metal, it grew it in 3, but all of those are just old cases with one more dose. In 6 that grew an oxide or a nitride, it grew no metal, but nothing else either. For 7 precursors, its temperatures of decomposition were a mean 219 K from the published ones (42% of the absolute temperature; +162 K with its sign), or 120 K (23%; +40 K) if their carbon can become graphite, against 85 K for guessing their median. Many of the published ones are only upper bounds, and one is disputed. On the old cases, which are no test of the changes, it grew the metal in 19 of the 24 that did (RPBE in 4, and rev-vdW-DF2 in 2 if every adsorbate crowds every other), and wrongly in 3 of the 11 that didn't. It was off by 78 K (16%; +58 K) in 18 lowest reported temperatures of growth, against 47 K for guessing, and by 267 K (50%; +255 K) in 8 of decomposition, or 126 K (24%; +37 K) with graphite, against 86 K. Temperatures outside 50 to 650 °C count as those ends, and without graphite 9 of the 15 precursors didn't decompose below 650 °C. Most of the processes that grew the metal burn the ligands of Ru, Rh or Ir, and none confirms the model's growth from a chloride, or of a silicide or an aluminide.", "Against the tabulated enthalpies of 26 whole reactions of 12 precursors (halides, carbonyls and RuO₄), for each molecule of precursor, the mean absolute error was 1.57 eV (47% of the mean size) in rev-vdW-DF2, 1.59 (47%) in r²SCAN+rVV10, 1.94 (57%) in optB88-vdW and 1.76 (52%) in RPBE. Every one was too far uphill in every method, so the methods' spread doesn't show this error. VASP repeated three of them in all but RPBE, and was a further 0.05 to 0.36 eV uphill (2% to 13% of the error). In rev-vdW-DF2, 93 differences between them of over 0.3 eV (5.1 on average) were 15% off, and 95% had the right sign. So rev-vdW-DF2 missed our pass mark (0.5 eV and 15%). For 3 that burn two precursors' ligands, the mean absolute error was 5.53 eV (8.9% of the mean size) in rev-vdW-DF2, 4.46 (7.1%) in r²SCAN+rVV10, 5.67 (9.1%) in optB88-vdW and 4.88 (7.8%) in RPBE. So rev-vdW-DF2 missed our pass mark (the same).", "Against 15 barriers of small molecules on Ru, Rh, Ir and NiAl, derived from measurements (three are those of functionals that match molecular beams, one of them RPBE), the mean absolute error was 0.41 eV (46% of the mean size) in rev-vdW-DF2, 0.50 (55%) in r²SCAN+rVV10, 0.35 (39%) in optB88-vdW and 0.16 (18%) in RPBE. On average rev-vdW-DF2 put the 7 from the gas 0.56 eV (77%) too low, the 5 splittings on the surface 0.29 eV (31%) too low and the 3 recombinations 0.28 eV (22%) too high. In rev-vdW-DF2, 29 differences between them of over 0.2 eV (0.87 on average) were 58% off, and 86% had the right sign. So rev-vdW-DF2 missed our pass mark (0.2 eV and 25%, with differences under 50% off and 85% right in sign). RPBE met it. Trends between faces are barely tested. No measured case had a halogen, a precursor or a large ligand, or was on Mo or a silicide.", "Against 9 binding energies of H, O and small molecules on Ru, Rh and Ir, derived from measurements, the mean absolute error was 0.33 eV (29% of the mean size) in rev-vdW-DF2, 0.49 (43%) in r²SCAN+rVV10, 0.33 (29%) in optB88-vdW and 0.29 (25%) in RPBE. In rev-vdW-DF2, all of them were too strong. RPBE's error is mostly that of NH₃ and two alkanes, which it binds too weakly or not at all. In rev-vdW-DF2, 7 differences between them of over 0.2 eV (0.61 on average) were 25% off, and 100% had the right sign. So rev-vdW-DF2 missed our pass mark (0.2 eV and 25%, with differences under 50% off and 85% right in sign). Trends between faces are barely tested. No measured case had a halogen, a precursor or a large ligand, or was on Mo or a compound."], "this_network": {"fragments": 66, "steps": {"with a saddle": 90, "with no saddle on their lowest proposed path": 2, "with an estimated top": 2, "dropped, since a fragment of theirs falls apart by itself": 1}, "layers": 15}, "how_steps_are_given": "Each functional's list is the reaction energy and the barrier (electronic, in eV), and log10 of the rate constant per second at 200, 300 and 400 °C. All are for the bare face, and count from reactants that lie apart, so crowding changes them. A rate is the constant times each reactant's coverage, and a landing's is for one site at its dose's pressure. The bonds and the prefactor are rev-vdW-DF2's, and the prefactor goes with the electronic barrier at 300 °C. The lists of fastest steps rank only scissions, chosen transfers and desorption, and not additions or most other reverse steps, which may be faster.", "cycle": {"simulation": "rev-vdW-DF2's at 400 °C", "outcome": "no growth of Rh, with solid Si favoured", "route": "A closed route for one unit of film, which doesn't run at any useful rate. It's pieced together from the commonest steps in any of that simulation's cycles, with a preference for taking up a co-reactant and for ordinary by-products. On balance this route takes up no SiH4.", "net": {"reaction": "Rh(C2H4)2(acac)(g) → Rh(s) + 7/2 C2H4(g) + 2 CO(g) + 1/2 H2(g)", "electronic energy, and free energy at 200, 300 and 400 °C with each gas at 1 bar, in eV": {"rev-vdW-DF2": [3.66, -0.5, -1.27, -2.03], "r²SCAN+rVV10": [4.15, 0.0, -0.77, -1.53], "optB88-vdW": [3.53, -0.63, -1.4, -2.16], "RPBE": [2.65, -1.5, -2.27, -3.03]}, "agreement": "The functionals agree on the sign at 300 °C, where they differ by up to 1.50 eV, or 105% of its mean size.", "by_other_methods": {"about": "Enthalpy at 298 K, partly from measurement. The gases and the solid's free atoms are in each method, in Gaussians, with rev-vdW-DF2's vibrations. The atoms condense by their elements' measured enthalpies of sublimation (CRC Handbook, 2000), and a compound forms from its elements in rev-vdW-DF2. It has no spin–orbit coupling, whose lowering of a heavy atom would put deposition further downhill. No rate or simulation uses it. Against the tabulated enthalpies of 12 reductions of gaseous halides and oxides by H₂, the mean absolute error was 0.46 eV (20% of the mean size) in ωB97M-V, 0.55 (23%) in ωB97M(2) and 0.35 (15%) in CCSD(T). So ωB97M-V missed our pass mark (0.5 eV and 15%). On the 26 reactions by which the slabs' methods were checked, the mean absolute error was 0.72 eV (21% of the mean size) in ωB97M-V, 0.85 (25%) in ωB97M(2) and 0.32 (9.4%) in CCSD(T). On the 3 that burn ligands, the mean absolute error was 1.68 eV (2.7% of the mean size) in ωB97M-V, 1.68 (2.7%) in ωB97M(2) and 0.32 (2.1%) in CCSD(T) (on the 1 that gave a value). No scored case had Rh or Ir.", "enthalpy_at_25_°C_eV": {"CCSD(T)": 2.15, "ωB97M-V": 2.0, "ωB97M(2)": 2.49}}}, "doses": [{"dose": "Rh(C2H4)2(acac)", "sum": "Rh(C2H4)2(acac)(g) → Rh(s) + 7/2 C2H4(g) + 2 CO(g) + 1/2 H2(g)", "steps": [{"step": "Rh(C2H4)2(acac)(g) → Rh(C2H4)2(acac)*", "rev-vdW-DF2": [-2.76, 0.0, 3.7, 3.7, 3.6], "r²SCAN+rVV10": [-3.37, 0.0, 3.7, 3.7, 3.6], "optB88-vdW": [-2.76, 0.0, 3.7, 3.7, 3.6], "RPBE": [-0.04, 0.0, -2.3, -2.4, -2.4]}, {"step": "Rh(C2H4)2(acac)* → Rh(C2H4)(acac)* + C2H4*", "note": "Its top is the highest of several saddles.", "rev-vdW-DF2": [-1.49, 10.5, 11.1, 11.5], "r²SCAN+rVV10": [-1.57, 0.37, 10.2, 10.8, 11.3], "optB88-vdW": [-1.4, 0.3, 10.8, 11.4, 11.7], "RPBE": [-1.4, 0.38, 10.0, 10.7, 11.1], "bonds_at_the_saddle": "Rh–C 3.06 Å", "log10_prefactor": 14.0}, {"step": "Rh(C2H4)(acac)* → Rh(C2H4)* + acac*", "rev-vdW-DF2": [-0.33, 0.31, 10.0, 10.5, 10.9], "r²SCAN+rVV10": [-0.29, 0.33, 9.8, 10.4, 10.8], "optB88-vdW": [0.32, 9.9, 10.5, 10.9], "RPBE": [-0.77, 0.16, 11.5, 11.8, 12.1], "bonds_at_the_saddle": "Rh–O 2.97 Å", "log10_prefactor": 13.3}, {"step": "acac* → CH3C(O)CHC(CH2)O* + H*", "rev-vdW-DF2": [-0.22, 0.56, 7.7, 8.5, 9.0], "r²SCAN+rVV10": [-0.31, 0.52, 8.1, 8.8, 9.3], "optB88-vdW": [-0.15, 0.68, 6.4, 7.4, 8.2], "RPBE": [0.04, 0.82, 4.9, 6.2, 7.1], "bonds_at_the_saddle": "C–H 1.45 Å", "log10_prefactor": 13.4}, {"step": "CH3C(O)CHC(CH2)O* → CH2C(O)CHC(CH2)O* + H*", "rev-vdW-DF2": [-0.23, 0.53, 8.3, 9.0, 9.6], "r²SCAN+rVV10": [-0.37, 0.48, 8.8, 9.4, 9.9], "optB88-vdW": [-0.19, 0.59, 7.7, 8.5, 9.2], "RPBE": [0.18, 0.84, 5.0, 6.4, 7.3], "bonds_at_the_saddle": "C–H 1.42 Å", "log10_prefactor": 13.7}, {"step": "CH2C(O)CHC(CH2)O* → CH2C(O)CHC(CH)O* + H*", "rev-vdW-DF2": [-0.08, 0.58, 8.1, 9.0, 9.6], "r²SCAN+rVV10": [-0.18, 0.55, 8.4, 9.3, 9.8], "optB88-vdW": [0.03, 0.69, 6.9, 8.0, 8.8], "RPBE": [0.11, 0.78, 6.0, 7.3, 8.1], "bonds_at_the_saddle": "C–H 1.61 Å", "log10_prefactor": 14.1}, {"step": "CH2C(O)CHC(CH)O* → CH2C(O)CHC(C)O* + H*", "rev-vdW-DF2": [-0.25, 0.59, 8.3, 9.2, 9.8], "r²SCAN+rVV10": [-0.29, 0.62, 8.0, 9.0, 9.6], "optB88-vdW": [-0.18, 0.69, 7.2, 8.3, 9.1], "RPBE": [-0.32, 0.57, 8.6, 9.4, 10.0], "bonds_at_the_saddle": "C–H 1.46 Å", "log10_prefactor": 14.4}, {"step": "CH2C(O)CHC(C)O* → CHC(O)CHC(C)O* + H*", "rev-vdW-DF2": [0.17, 0.86, 5.3, 6.6, 7.6], "r²SCAN+rVV10": [0.09, 0.85, 5.4, 6.7, 7.7], "optB88-vdW": [0.29, 0.99, 4.0, 5.6, 6.7], "RPBE": [0.39, 1.09, 2.9, 4.7, 6.0], "bonds_at_the_saddle": "C–H 1.61 Å", "log10_prefactor": 14.2}, {"step": "CHC(O)CHC(C)O* → CC(O)CHC(C)O* + H*", "rev-vdW-DF2": [-0.59, 0.54, 9.0, 9.8, 10.4], "r²SCAN+rVV10": [-0.66, 0.52, 9.1, 9.9, 10.4], "optB88-vdW": [-0.49, 0.62, 8.1, 9.0, 9.7], "RPBE": [-0.63, 0.51, 9.3, 10.0, 10.6], "bonds_at_the_saddle": "C–H 1.53 Å", "log10_prefactor": 14.5}, {"step": "CC(O)CHC(C)O* → CHC(C)O* + CCO*", "rev-vdW-DF2": [0.15, 1.38, 0.2, 2.7, 4.5], "r²SCAN+rVV10": [0.2, 1.6, -2.2, 0.8, 2.8], "optB88-vdW": [0.11, 1.29, 1.1, 3.5, 5.1], "RPBE": [-0.28, 1.0, 4.3, 6.1, 7.3], "bonds_at_the_saddle": "C–C 1.95 Å", "log10_prefactor": 14.8}, {"step": "CHC(C)O* → CCO* + CH*", "rev-vdW-DF2": [-0.44, 0.91, 4.3, 5.9, 7.1], "r²SCAN+rVV10": [-0.55, 0.96, 3.8, 5.5, 6.7], "optB88-vdW": [-0.31, 1.03, 3.0, 4.9, 6.2], "RPBE": [-0.28, 1.11, 2.2, 4.2, 5.6], "bonds_at_the_saddle": "C–C 1.88 Å", "log10_prefactor": 13.9}, {"step": "Rh(C2H4)* → Rh* + C2H4*", "rev-vdW-DF2": [-0.04, 0.5, 7.5, 8.4, 9.0], "r²SCAN+rVV10": [-0.1, 0.49, 7.6, 8.5, 9.0], "optB88-vdW": [-0.01, 0.52, 7.3, 8.2, 8.8], "RPBE": [0.11, 0.75, 4.9, 6.2, 7.1], "bonds_at_the_saddle": "Rh–C 3.67 Å", "log10_prefactor": 12.8}, {"step": "CCO* → CO* + C*", "times": "2", "rev-vdW-DF2": [-0.96, 0.45, 8.7, 9.5, 10.1], "r²SCAN+rVV10": [-1.08, 0.47, 8.5, 9.4, 10.0], "optB88-vdW": [-0.93, 0.45, 8.7, 9.5, 10.1], "RPBE": [-1.0, 0.44, 8.8, 9.6, 10.2], "bonds_at_the_saddle": "C–C 1.90 Å", "log10_prefactor": 13.5}, {"step": "CO* → CO(g)", "times": "2", "rev-vdW-DF2": [2.17, 2.17, -6.7, -2.8, -0.1], "r²SCAN+rVV10": [2.37, 2.37, -8.8, -4.5, -1.6], "optB88-vdW": [2.11, 2.11, -6.1, -2.3, 0.3], "RPBE": [1.76, 1.76, -2.3, 0.9, 3.0], "log10_prefactor": 16.3}, {"step": "CH* → C* + H*", "rev-vdW-DF2": [-0.16, 0.72, 6.8, 7.9, 8.7], "r²SCAN+rVV10": [-0.24, 0.72, 6.8, 7.9, 8.7], "optB88-vdW": [-0.09, 0.81, 5.8, 7.1, 8.0], "RPBE": [-0.11, 0.77, 6.2, 7.5, 8.3], "bonds_at_the_saddle": "C–H 1.37 Å", "log10_prefactor": 14.2}, {"step": "2 C* → C2*", "times": "3/2", "rev-vdW-DF2": [0.57, 2.02, -8.1, -4.4, -1.8], "r²SCAN+rVV10": [0.72, 2.25, -10.6, -6.4, -3.5], "optB88-vdW": [0.42, 1.91, -7.0, -3.4, -1.0], "RPBE": [0.5, 1.9, -6.9, -3.4, -0.9], "bonds_at_the_saddle": "C–C 1.93 Å", "log10_prefactor": 13.3}, {"step": "C2* + H* → CHC*", "times": "3/2", "rev-vdW-DF2": [-0.39, 0.66, 6.0, 7.2, 8.1], "r²SCAN+rVV10": [-0.32, 0.73, 5.3, 6.6, 7.6], "optB88-vdW": [-0.44, 0.67, 5.9, 7.2, 8.0], "RPBE": [-0.48, 0.65, 6.1, 7.3, 8.2], "bonds_at_the_saddle": "C–H 1.56 Å", "log10_prefactor": 13.1}, {"step": "CHC* + H* → CH2C*", "times": "3/2", "rev-vdW-DF2": [0.51, 0.78, 4.5, 6.0, 7.0], "r²SCAN+rVV10": [0.59, 0.85, 3.8, 5.4, 6.5], "optB88-vdW": [0.46, 0.79, 4.4, 5.9, 7.0], "RPBE": [0.46, 0.77, 4.6, 6.1, 7.1], "bonds_at_the_saddle": "C–H 1.56 Å", "log10_prefactor": 12.8}, {"step": "CH2C* + H* → CH2CH*", "times": "3/2", "rev-vdW-DF2": [0.41, 0.71, 5.5, 6.8, 7.7], "r²SCAN+rVV10": [0.56, 0.75, 5.1, 6.4, 7.4], "optB88-vdW": [0.27, 0.75, 5.1, 6.4, 7.4], "RPBE": [0.1, 0.73, 5.2, 6.5, 7.5], "bonds_at_the_saddle": "C–H 1.49 Å", "log10_prefactor": 13.0}, {"step": "CH2CH* + H* → C2H4*", "times": "3/2", "rev-vdW-DF2": [0.0, 0.44, 8.1, 8.9, 9.5], "r²SCAN+rVV10": [0.04, 0.48, 7.6, 8.6, 9.2], "optB88-vdW": [-0.01, 0.46, 7.9, 8.8, 9.4], "RPBE": [-0.04, 0.44, 8.1, 9.0, 9.6], "bonds_at_the_saddle": "C–H 1.66 Å", "log10_prefactor": 12.8}, {"step": "C2H4* → C2H4(g)", "times": "7/2", "rev-vdW-DF2": [1.63, 1.63, -0.6, 2.3, 4.4], "r²SCAN+rVV10": [1.88, 1.88, -3.2, 0.2, 2.5], "optB88-vdW": [1.56, 1.56, 0.1, 2.9, 4.8], "RPBE": [0.93, 0.93, 6.9, 8.5, 9.6], "log10_prefactor": 16.6}, {"step": "2 H* → H2*, with no saddle by assumption", "times": "1/2", "note": "Many starts of H2* fell apart as they relaxed on the learned potential PET-MAD, so the simulation lets it split and rejoin with no saddle, beside any path that has one. DFT didn't test that.", "reaction_energy_eV": {"rev-vdW-DF2": 0.54, "r²SCAN+rVV10": 0.6, "optB88-vdW": 0.52, "RPBE": 0.48}}, {"step": "H2* → H2(g)", "times": "1/2", "rev-vdW-DF2": [0.59, 0.59, 8.3, 9.3, 10.0], "r²SCAN+rVV10": [0.75, 0.75, 6.5, 7.8, 8.7], "optB88-vdW": [0.52, 0.52, 9.0, 9.8, 10.4], "RPBE": [0.38, 0.38, 10.5, 11.1, 11.5], "log10_prefactor": 14.4}, {"step": "Rh* → Rh(s)", "reaction_energy_eV": {"rev-vdW-DF2": -0.4, "r²SCAN+rVV10": -0.39, "optB88-vdW": -0.38}}]}]}, "competing_reactions": {"fastest_steps_of_each_reactant_and_ligand": {"Rh(C2H4)2(acac)*": [{"step": "Rh(C2H4)2(acac)* → Rh(C2H4)(acac)* + C2H4*", "values": "as above"}, {"step": "Rh(C2H4)2(acac)* → Rh(C2H4)2* + acac*", "rev-vdW-DF2": [-1.41, 0.44, 9.8, 10.7, 11.2], "r²SCAN+rVV10": [-1.46, 0.53, 8.9, 9.9, 10.6], "optB88-vdW": [-1.34, 0.37, 10.5, 11.3, 11.8], "RPBE": [-1.57, 0.17, 12.6, 13.0, 13.1], "bonds_at_the_saddle": "Rh–O 2.71 Å", "log10_prefactor": 14.5}, {"step": "Rh(C2H4)2(acac)* → Rh(CH3C(O)CHC(CH2)O)(C2H4)2* + H*", "rev-vdW-DF2": [-1.35, 9.8, 10.3, 10.6], "r²SCAN+rVV10": [-1.52, 0.31, 10.2, 10.6, 10.8], "optB88-vdW": [-1.19, 0.42, 9.0, 9.6, 10.0], "RPBE": [-0.92, 0.48, 8.4, 9.1, 9.6], "bonds_at_the_saddle": "C–H 1.45 Å", "log10_prefactor": 13.3}, {"step": "Rh(C2H4)2(acac)* → Rh(C2H4)2(acac)(g)", "rev-vdW-DF2": [2.76, 2.76, -10.0, -4.9, -1.3], "r²SCAN+rVV10": [3.37, 3.37, -16.5, -10.2, -5.9], "optB88-vdW": [2.76, 2.76, -10.0, -4.9, -1.3], "RPBE": [0.04, 0.04, 13.0, 13.1, 13.1], "log10_prefactor": 19.4}], "C2H4*": [{"step": "C2H4* → CH2CH* + H*", "rev-vdW-DF2": [0.0, 0.44, 9.3, 9.9, 10.3], "r²SCAN+rVV10": [-0.04, 0.44, 9.2, 9.8, 10.3], "optB88-vdW": [0.01, 0.47, 8.9, 9.6, 10.1], "RPBE": [0.04, 0.48, 8.8, 9.5, 10.0], "bonds_at_the_saddle": "C–H 1.66 Å", "log10_prefactor": 13.7}, {"step": "C2H4* → 2 CH2*", "rev-vdW-DF2": [0.31, 1.12, 1.7, 3.7, 5.1], "r²SCAN+rVV10": [0.3, 1.17, 1.1, 3.2, 4.7], "optB88-vdW": [0.29, 1.12, 1.6, 3.6, 5.1], "RPBE": [0.28, 1.11, 1.8, 3.8, 5.2], "bonds_at_the_saddle": "C–C 1.97 Å", "log10_prefactor": 13.5}, {"step": "C2H4* → C2H4(g)", "values": "as above"}], "acac*": [{"step": "acac* → CH3C(O)CHC(CH2)O* + H*", "values": "as above"}]}, "the_precursor_alone": {"about": "One dose and purge of the precursor on the clean face at 400 °C, in rev-vdW-DF2's simulation.", "gases_given_off_less_taken_up_per_nm2": {"H2(g)": 12, "CO(g)": 4.5, "C2H4(g)": 2.4, "Rh(C2H4)2(acac)(g)": -2.2}, "left_on_each_nm2": {"C*": 3.6, "C2*": 3.6}, "one_of_its_routes": "Rh(C2H4)2(acac)(g) → Rh(s) + 2 C2H4(g) + 2 CO(g) + 7/2 H2(g) + 3 C*", "steps": [{"step": "Rh(C2H4)2(acac)(g) → Rh(C2H4)2(acac)*", "values": "as above"}, {"step": "Rh(C2H4)2(acac)* → Rh(C2H4)(acac)* + C2H4*", "values": "as above"}, {"step": "Rh(C2H4)(acac)* → Rh(C2H4)* + acac*", "values": "as above"}, {"step": "acac* → CH3C(O)CHC(CH2)O* + H*", "values": "as above"}, {"step": "CH3C(O)CHC(CH2)O* → CH2C(O)CHC(CH2)O* + H*", "values": "as above"}, {"step": "CH2C(O)CHC(CH2)O* → CH2C(O)CHC(CH)O* + H*", "values": "as above"}, {"step": "CH2C(O)CHC(CH)O* → CH2C(O)CHC(C)O* + H*", "values": "as above"}, {"step": "CH2C(O)CHC(C)O* → CHC(O)CHC(C)O* + H*", "values": "as above"}, {"step": "CHC(O)CHC(C)O* → CC(O)CHC(C)O* + H*", "values": "as above"}, {"step": "CC(O)CHC(C)O* → CHC(C)O* + CCO*", "values": "as above"}, {"step": "CHC(C)O* → CCO* + CH*", "values": "as above"}, {"step": "Rh(C2H4)* → Rh* + C2H4*", "values": "as above"}, {"step": "C2H4* → C2H4(g)", "times": "2", "values": "as above"}, {"step": "CCO* → CO* + C*", "times": "2", "values": "as above"}, {"step": "CO* → CO(g)", "times": "2", "values": "as above"}, {"step": "CH* → C* + H*", "values": "as above"}, {"step": "2 H* → H2*, with no saddle by assumption", "times": "7/2", "values": "as above"}, {"step": "H2* → H2(g)", "times": "7/2", "values": "as above"}, {"step": "Rh* → Rh(s)", "values": "as above"}]}, "by_thermodynamics": {"about": "Each reactant's most favourable overall reaction by itself or with the film, whatever its rate, among the calculated solids and this network's gases, by rev-vdW-DF2's free energy at 300 °C.", "Rh(C2H4)2(acac)": {"reaction": "Rh(C2H4)2(acac)(g) → Rh(s) + 17/4 C(s) + CO2(g) + 15/4 CH4(g)", "electronic energy, and free energy at 200, 300 and 400 °C with each gas at 1 bar, in eV": {"rev-vdW-DF2": [-3.92, -6.36, -6.82, -7.26], "r²SCAN+rVV10": [-3.89, -6.33, -6.79, -7.23], "optB88-vdW": [-3.87, -6.32, -6.78, -7.22], "RPBE": [-3.81, -6.25, -6.71, -7.15]}, "agreement": "The functionals agree on the sign at 300 °C, where they differ by up to 0.11 eV, or 2% of its mean size."}, "SiH4": {"reaction": "2 Rh(s) + SiH4(g) → Rh2Si(s) + 2 H2(g)", "electronic energy, and free energy at 200, 300 and 400 °C with each gas at 1 bar, in eV": {"rev-vdW-DF2": [-2.31, -2.84, -2.94, -3.04], "r²SCAN+rVV10": [-2.44, -2.97, -3.07, -3.17], "optB88-vdW": [-2.1, -2.63, -2.73, -2.83], "RPBE": [-2.12, -2.65, -2.75, -2.85]}, "agreement": "The functionals agree on the sign at 300 °C, where they differ by up to 0.34 eV, or 12% of its mean size."}}, "decomposition_in_the_gas": {"method": "Single points in Gaussian bases in our DFT code, on PBE0-D3(BJ) structures, for the single steps that a search with the learned potential OrbMol-v2 found likeliest. Saddles have transition-state theory's rates, and bonds that break without one a ceiling, from rejoining at every collision. The rates are for 10 Pa of the vapour in 100 Pa of N2, and are forward ones alone, so less is lost where the products rejoin. Surfaces, chains and routes of several steps aren't counted, and can be far faster. Against 5 measured rates of silanes' and aluminium alkyls' eliminations at high pressure, the rates were off by a mean factor of 18.1 in ωB97M-V, 19.8 in PBE0-D3(BJ) and 86.0 in r²SCAN-D4. As free-energy barriers, in ωB97M-V, 8 differences between them of over 0.2 eV (0.68 on average) were 29% off, and 100% had the right sign. So ωB97M-V missed our pass mark (tenfold, with differences under 50% off and 85% right in sign). No transition metal's rate was checked, nor the slowing at low pressure. These rates aren't in the simulation.", "Rh(C2H4)2(acac)": {"fastest_at_400_°C": "Rh(C2H4)2(acac) → Rh(C2H4)(acac) + C2H4", "log10 of a ceiling on the calculated channels' forward rate per second at 200, 300 and 400 °C": {"ωB97M-V": [1.4, 4.4, 6.1], "PBE0-D3(BJ)": [0.0, 3.3, 5.5], "r²SCAN-D4": [-1.6, 2.0, 4.5], "ωB97M(2)": [-1.4, 2.2, 4.6], "CCSD(T)": [-1.0, 2.5, 4.9]}}, "SiH4": {"fastest_at_400_°C": "SiH4 → SiH2 + H2", "doubts": ["This molecule is one of the check's. At 837 °C and high pressure, ωB97M-V's rate for single molecules is 7.4 times too slow."], "log10 of the calculated channels' forward rate per second at 200, 300 and 400 °C": {"ωB97M-V": [-13.9, -9.4, -6.3], "PBE0-D3(BJ)": [-14.8, -10.2, -6.9], "r²SCAN-D4": [-15.2, -10.5, -7.2], "ωB97M(2)": [-14.9, -10.2, -7.0], "CCSD(T)": [-14.4, -9.8, -6.7]}}}}, "simulated_growth": {"about": "Simulated every 25 °C. Growth is the metal's atoms a nm² in the last cycle, and counts from 0.15. It's unlimited, as in chemical vapour deposition, if it's over 30 or if a dose of the precursor by itself still deposits over a quarter as much after 200 to 1,900 s of it, on the shared steps, which lack any traps or routes that this cycle's add. That deposit may then still be changing, by tenfold or more. What one reactant deposits otherwise is named at about that share, and etching is a net loss of the metal. Such rates assume an endless supply of gas. Self-limited growth needn't be saturated, since the cycle may clear the residues that stop a reactant by itself. A window is where growth is self-limited, the metal's share of the deposit is within 9 at.% of the film's, the precursor doesn't go on depositing with its residues, and no foreign solid is named. One is named only if it's favoured at the end of every dose (in unlimited growth, of the precursor's), among the elements and the incomplete set of compounds, nearly all binary, that were calculated. The face also has to hold over one atom a nm² of each of its foreign elements, even if only in whole ligands, so a solid may be favoured within a window too. Of several, the one that gains most for each of its atoms is named, though another may be more stable. All four functionals put every checked deposition from a halide, a carbonyl or RuO4 too far uphill, by about half of its enthalpy's mean size, so a lack of growth, or etching, may be false even where they agree.", "doubt": "In the model all sites are alike, and each fragment and top has the best place that was found, so on this face every site can act as the step's edge, and the terraces have no paths of their own. The precursor's carbon has no sink in the model's main runs, so any that stays shuts the face, and limits the growth by assumption. A lack of deposition by the precursor alone, or a window's upper end, is therefore no sign that it's stable. In the other limit, if its carbon can also become graphite with no barrier, which may be too easy, the precursor alone first goes on depositing at 150 °C in rev-vdW-DF2. Only bare C atoms and chains become graphite, so any other fragments can jam the face, and delay that by over 100 K. Near or below the simulated amounts of C* and Si*, DFT's layers rebuild the face or react, so their saturation is unsure, and a real face may go on reacting.", "rev-vdW-DF2": {"outcomes": {"50 to 650 °C": "no growth of Rh, with solid Si favoured"}, "°C": [100, 150, 200, 250, 300, 350, 400], "Rh in a cycle": [0, 0, 0, 0, 0, 0, 0], "Rh from the precursor alone, with no sink for its carbon": [0, 0, 0, 0, 0, 0, 0], "Rh from the precursor alone, if its residues can form solids, and its carbon graphite, with no barrier": [0.02, 0.49, 5.5, 60, 500, 3200, 15000], "C left in broken ligands by its first dose": [13, 12, 10, 10, 10, 11, 11], "at_400_°C_where_the_cycles_give_no_growth": {"left_on_each_nm2": {"Si*": 24, "C2*": 3.9, "C*": 3.2}, "most_limiting_step": "The face is still slowly filling with C, of which the doses remove less than they bring."}}, "r²SCAN+rVV10": {"outcomes": {"50 to 650 °C": "no growth of Rh, with solid Si favoured"}, "°C": [100, 150, 200, 250, 300, 350, 400], "Rh in a cycle": [0, 0, 0, 0, 0, 0, 0], "Rh from the precursor alone, with no sink for its carbon": [0, 0, 0, 0, 0, 0, 0], "Rh from the precursor alone, if its residues can form solids, and its carbon graphite, with no barrier": [0.0057, 0.1, 1.7, 19, 160, 1000, 5000], "C left in broken ligands by its first dose": [14, 14, 11, 10, 11, 11, 11], "at_400_°C_where_the_cycles_give_no_growth": {"left_on_each_nm2": {"Si*": 24, "C*": 4.7, "C2*": 3.3}, "most_limiting_step": "The face is still slowly filling with C, of which the doses remove less than they bring."}}, "optB88-vdW": {"outcomes": {"50 to 650 °C": "no growth of Rh, with solid Si favoured"}, "°C": [100, 150, 200, 250, 300, 350, 400], "Rh in a cycle": [0, 0, 0, 0, 0, 0, 0], "Rh from the precursor alone, with no sink for its carbon": [0, 0, 0, 0, 0, 0, 0], "Rh from the precursor alone, if its residues can form solids, and its carbon graphite, with no barrier": [0.019, 1.2, 11, 140, 1200, 7000, 31000], "C left in broken ligands by its first dose": [13, 13, 11, 11, 11, 11, 11], "at_400_°C_where_the_cycles_give_no_growth": {"left_on_each_nm2": {"Si*": 24, "C2*": 4.1, "C*": 3.3}, "most_limiting_step": "The face is still slowly filling with C, of which the doses remove less than they bring."}}, "RPBE": {"outcomes": {"50 to 75 °C": "no growth of Rh, with solid RhSi favoured", "100 to 250 °C": "no growth of Rh, with solid Rh3Si4 favoured", "275 to 650 °C": "no growth of Rh, with solid Si favoured"}, "°C": [100, 150, 200, 250, 300, 350, 400], "Rh in a cycle": [0.0068, 0.0099, 0.013, 0.0063, 0, 0, 0], "Rh from the precursor alone, with no sink for its carbon": [0.0068, 0.0099, 0.013, 0.018, 0, 0, 0], "Rh from the precursor alone, if its residues can form solids, and its carbon graphite, with no barrier": [0.0068, 0.0099, 0.013, 0.018, 0.021, 0.025, 0.028], "still_changing_in_the_last_cycle": "250 to 400 °C", "C left in broken ligands by its first dose": [0.27, 0.32, 0.37, 0.35, 0.36, 0.35], "at_400_°C_where_the_cycles_give_no_growth": {"left_on_each_nm2": {"Si*": 24, "C*": 3.4, "C2*": 1.9, "Rh*": 0.079}, "most_limiting_step": "The face is still slowly filling with C, of which the doses remove less than they bring."}}, "rev-vdW-DF2, if every adsorbate crowds every other": {"50 to 150 °C": "no growth of Rh, with solid C favoured", "175 to 650 °C": "no growth of Rh, with solid RhSi favoured"}}, "one_simulated_cycle": {"about": "Cycle 100 of rev-vdW-DF2's simulation at 400 °C, on each nm². Only the largest amounts are given.", "doses": [{"dose": "Rh(C2H4)2(acac)", "gases_given_off_less_taken_up": {}, "left_after_its_purge": {"Si*": 24, "C2*": 3.9, "C*": 3.2}}, {"dose": "SiH4", "gases_given_off_less_taken_up": {}, "left_after_its_purge": {"Si*": 24, "C2*": 3.9, "C*": 3.2}}]}, "simulated_window_up_to_400_°C": {"rev-vdW-DF2": "none", "r²SCAN+rVV10": "none", "optB88-vdW": "none", "RPBE": "none", "agreement": "No functional has one.", "rev-vdW-DF2, if every adsorbate crowds every other": "none"}}